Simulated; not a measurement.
{"series": "Mn adatoms on bare faces of compounds and semiconductors", "what_changes": "the substrate", "about": "These values are gathered from the members' own records, and the series may have further members that aren't given here. A pair of members is compared in the methods that have both. The methods disagree on it if two put it in opposite orders, each by more than any stated margin, and it's otherwise too close to tell if one is within that margin. Signs are counted likewise. A percentage is null where the mean size is within the margin. Agreement between methods doesn't show that they're right.", "quantities": [{"quantity": "barrier for hopping, in the easiest direction, in eV", "methods_and_checks": ["Plane-wave PAW in the DFT code. Sites and paths were searched on a learned potential that was corrected to each member's first method, and were converged in every semilocal one, while any hybrid's values are single points. A barrier for hopping is the highest saddle on the lowest route that was found from the adatom's lowest site to a copy of it, less that site's energy. On flat faces, mostly of metals, r²SCAN+rVV10's barriers have a median error of 26% against 87 measurements, which misses our mark of 20%. Only 9 of them weren't on metals."], "members": [{"member": "bare AlN(10-10)", "note": "Its own record lists a doubt.", "r²SCAN+rVV10": 0.349, "rev-vdW-DF2": 0.331, "PBEsol": 0.324, "HSE06": 0.391}, {"member": "bare CoSi₂(111), ending in a Si–Co–Si trilayer", "r²SCAN+rVV10": 1.204, "rev-vdW-DF2": 1.273, "RPBE": 1.215}, {"member": "bare GaAs(110)", "r²SCAN+rVV10": 0.366, "rev-vdW-DF2": 0.343, "PBEsol": 0.358, "HSE06": 0.417}, {"member": "bare GaN(10-10)", "note": "Its own record lists a doubt, and the adatom is only metastable on the surface. A rearranged structure has an adsorption energy of -3.11 eV in r²SCAN+rVV10.", "rev-vdW-DF2": 0.38, "PBEsol": 0.375}, {"member": "bare MgO(100)", "r²SCAN+rVV10": 0.529, "rev-vdW-DF2": 0.51, "PBEsol": 0.519, "HSE06": 0.59}, {"member": "bare NiAl(110)", "r²SCAN+rVV10": 0.425, "rev-vdW-DF2": 0.423, "RPBE": 0.379}, {"member": "bare NiSi(010), in the setting Pnma, whose b is the shortest axis", "note": "Its own record lists a doubt.", "r²SCAN+rVV10": 0.816, "rev-vdW-DF2": 0.912, "RPBE": 0.793}, {"member": "bare RuAl(110)", "note": "Its own record lists a doubt.", "rev-vdW-DF2": 0.7, "RPBE": 0.609}, {"member": "bare TaC(100)", "r²SCAN+rVV10": 0.183, "rev-vdW-DF2": 0.189, "RPBE": 0.175}, {"member": "bare TiC(100)", "note": "Its own record lists a doubt.", "r²SCAN+rVV10": 0.271, "rev-vdW-DF2": 0.194, "RPBE": 0.186}, {"member": "bare TiN(100)", "note": "Its own record lists a doubt.", "r²SCAN+rVV10": 0.265, "rev-vdW-DF2": 0.264, "RPBE": 0.218}, {"member": "bare WC(0001), ending in W", "note": "Its own record lists a doubt.", "r²SCAN+rVV10": 0.109, "rev-vdW-DF2": 0.204, "RPBE": 0.109}, {"member": "bare ZrN(100)", "note": "Its own record lists a doubt.", "r²SCAN+rVV10": 0.621, "rev-vdW-DF2": 0.596, "RPBE": 0.458}, {"member": "bare cubic TaN(100), distorted", "note": "Its own record lists a doubt.", "rev-vdW-DF2": 0.396, "r²SCAN+rVV10": 0.314, "RPBE": 0.3}, {"member": "bare monoclinic HfO₂(-111)", "note": "Its own record lists a doubt.", "r²SCAN+rVV10": 1.0, "rev-vdW-DF2": 0.871, "PBEsol": 1.073, "HSE06": 0.963}, {"member": "bare monoclinic ZrO₂(-111)", "note": "Its own record lists a doubt.", "r²SCAN+rVV10": 0.983, "rev-vdW-DF2": 0.88, "PBEsol": 1.077, "HSE06": 0.986}, {"member": "bare tetragonal W₂N(001), of the β-Mo₂N type", "note": "Its own record lists a doubt, and the adatom is only metastable on the surface. A rearranged structure has an adsorption energy of -3.89 eV in rev-vdW-DF2.", "rev-vdW-DF2": 0.671, "r²SCAN+rVV10": 0.551, "RPBE": 0.565}, {"member": "bare wurtzite ZnO(10-10)", "note": "Its own record lists a doubt, and the adatom is only metastable on the surface. A rearranged structure has an adsorption energy of -3.23 eV in r²SCAN+rVV10.", "r²SCAN+rVV10": 0.139, "rev-vdW-DF2": 0.263, "PBEsol": 0.316, "HSE06": 0.078}, {"member": "bare β-Mo₂N(001)", "note": "Its own record lists a doubt.", "rev-vdW-DF2": 0.58, "r²SCAN+rVV10": 0.449, "RPBE": 0.461}, {"member": "bare β-Si₃N₄(0001)", "note": "Its own record lists a doubt.", "r²SCAN+rVV10": 1.549, "rev-vdW-DF2": 1.347, "PBEsol": 1.625, "HSE06": 1.54}, {"member": "bare θ-TaN(0001), ending in Ta", "note": "Its own record lists a doubt.", "rev-vdW-DF2": 0.041, "r²SCAN+rVV10": 0.124, "RPBE": 0.056}]}, {"quantity": "barrier for hopping, in any other direction, in eV", "methods_and_checks": ["Plane-wave PAW in the DFT code. Sites and paths were searched on a learned potential that was corrected to each member's first method, and were converged in every semilocal one, while any hybrid's values are single points. A barrier for hopping is the highest saddle on the lowest route that was found from the adatom's lowest site to a copy of it, less that site's energy. On flat faces, mostly of metals, r²SCAN+rVV10's barriers have a median error of 26% against 87 measurements, which misses our mark of 20%. Only 9 of them weren't on metals."], "members": [{"member": "bare AlN(10-10)", "note": "Its own record lists a doubt.", "r²SCAN+rVV10": 1.36, "rev-vdW-DF2": 1.231, "PBEsol": 1.424, "HSE06": 1.2}, {"member": "bare GaAs(110)", "r²SCAN+rVV10": 1.192, "rev-vdW-DF2": 1.188, "PBEsol": 1.187, "HSE06": 1.213}, {"member": "bare GaN(10-10)", "note": "Its own record lists a doubt, and the adatom is only metastable on the surface. A rearranged structure has an adsorption energy of -3.11 eV in r²SCAN+rVV10.", "r²SCAN+rVV10": 1.479, "rev-vdW-DF2": 1.389, "PBEsol": 1.496, "HSE06": 1.348}, {"member": "bare NiAl(110)", "r²SCAN+rVV10": 0.591, "rev-vdW-DF2": 0.524, "RPBE": 0.462}, {"member": "bare NiSi(010), in the setting Pnma, whose b is the shortest axis", "note": "Its own record lists a doubt.", "r²SCAN+rVV10": 1.397, "rev-vdW-DF2": 1.406, "RPBE": 1.33}, {"member": "bare RuO₂(110)", "note": "Its own record lists a doubt.", "rev-vdW-DF2": 1.645, "r²SCAN+rVV10": 1.712, "RPBE": 1.716}, {"member": "bare cubic TaN(100), distorted", "note": "Its own record lists a doubt.", "rev-vdW-DF2": 0.437, "r²SCAN+rVV10": 0.37, "RPBE": 0.337}, {"member": "bare monoclinic HfO₂(-111)", "note": "Its own record lists a doubt.", "r²SCAN+rVV10": 1.166, "rev-vdW-DF2": 1.004, "PBEsol": 1.191, "HSE06": 1.114}, {"member": "bare monoclinic ZrO₂(-111)", "note": "Its own record lists a doubt.", "rev-vdW-DF2": 0.955}, {"member": "bare wurtzite ZnO(10-10)", "note": "Its own record lists a doubt, and the adatom is only metastable on the surface. A rearranged structure has an adsorption energy of -3.23 eV in r²SCAN+rVV10.", "r²SCAN+rVV10": 1.496, "rev-vdW-DF2": 1.565, "PBEsol": 1.529, "HSE06": 1.351}], "agreement": {"margin": 0.02, "all methods": {"on_each_member's_sign": {"agree": 9, "disagree": 0}, "on_each_pair's_order": {"agree": 32, "disagree": 0, "too_close_to_tell": 4}}, "r²SCAN+rVV10 against rev-vdW-DF2": {"on_each_member's_sign": {"agree": 9, "disagree": 0}, "on_each_pair's_order": {"agree": 34, "disagree": 0, "too_close_to_tell": 2}, "mean_difference": 0.0416, "mean_absolute_difference_as_percent_of_the_mean_size": 6.4, "mean_absolute_difference_in_changes_between_members_as_percent_of_their_mean_size": 19.8}, "PBEsol against rev-vdW-DF2": {"on_each_member's_sign": {"agree": 5, "disagree": 0}, "on_each_pair's_order": {"agree": 9, "disagree": 0, "too_close_to_tell": 1}, "mean_difference": 0.09, "mean_absolute_difference_as_percent_of_the_mean_size": 8.2, "mean_absolute_difference_in_changes_between_members_as_percent_of_their_mean_size": 48.8}, "HSE06 against rev-vdW-DF2": {"on_each_member's_sign": {"agree": 5, "disagree": 0}, "on_each_pair's_order": {"agree": 8, "disagree": 0, "too_close_to_tell": 2}, "mean_difference": -0.0302, "mean_absolute_difference_as_percent_of_the_mean_size": 6.6, "mean_absolute_difference_in_changes_between_members_as_percent_of_their_mean_size": 54.0}, "RPBE against rev-vdW-DF2": {"on_each_member's_sign": {"agree": 4, "disagree": 0}, "on_each_pair's_order": {"agree": 6, "disagree": 0}, "mean_difference": -0.0417, "mean_absolute_difference_as_percent_of_the_mean_size": 7.7, "mean_absolute_difference_in_changes_between_members_as_percent_of_their_mean_size": 11.7}}}, {"quantity": "adsorption energy, in eV", "methods_and_checks": ["Plane-wave PAW in the DFT code. Sites and paths were searched on a learned potential that was corrected to each member's first method, and were converged in every semilocal one, while any hybrid's values are single points. An adsorption energy is from the clean slab and the free atom, and is negative where the atom binds. Against 26 measured adsorption energies of metal atoms, nearly all on metals, r²SCAN+rVV10's median error is 26% (0.53 eV; always guessing the measured median gives 15%), and it binds too strongly in 21. That misses our mark of 10%."], "members": [{"member": "bare AlN(10-10)", "note": "Its own record lists a doubt.", "r²SCAN+rVV10": -2.267, "rev-vdW-DF2": -2.102, "PBEsol": -2.392, "HSE06+D3(BJ)": -2.084}, {"member": "bare CoSi₂(111), ending in a Si–Co–Si trilayer", "r²SCAN+rVV10": -4.554, "rev-vdW-DF2": -4.362, "RPBE": -3.929}, {"member": "bare GaAs(110)", "r²SCAN+rVV10": -2.333, "rev-vdW-DF2": -2.147, "PBEsol": -2.595, "HSE06+D3(BJ)": -2.088}, {"member": "bare GaN(10-10)", "note": "Its own record lists a doubt, and the adatom is only metastable on the surface. A rearranged structure has an adsorption energy of -3.11 eV in r²SCAN+rVV10.", "r²SCAN+rVV10": -2.509, "rev-vdW-DF2": -2.327, "PBEsol": -2.517, "HSE06+D3(BJ)": -2.239}, {"member": "bare Ge(100), with buckled dimers (p(2×2))", "note": "Its own record lists a doubt, and the adatom is only metastable on the surface.", "r²SCAN+rVV10": -2.755, "rev-vdW-DF2": -2.638, "PBEsol": -3.209, "HSE06+D3(BJ)": -2.414}, {"member": "bare InAs(110)", "note": "Its own record lists a doubt, and the adatom is only metastable on the surface. A rearranged structure has an adsorption energy of -2.79 eV in r²SCAN+rVV10.", "r²SCAN+rVV10": -2.363, "rev-vdW-DF2": -2.244, "PBEsol": -2.659, "HSE06+D3(BJ)": -2.077}, {"member": "bare InP(110)", "note": "Its own record lists a doubt, and the adatom is only metastable on the surface. A rearranged structure has an adsorption energy of -3.03 eV in r²SCAN+rVV10.", "r²SCAN+rVV10": -2.5, "rev-vdW-DF2": -2.366, "PBEsol": -2.792, "HSE06+D3(BJ)": -2.215}, {"member": "bare MgO(100)", "r²SCAN+rVV10": -0.977, "rev-vdW-DF2": -0.864, "PBEsol": -1.054, "HSE06+D3(BJ)": -0.883}, {"member": "bare NiAl(110)", "r²SCAN+rVV10": -2.917, "rev-vdW-DF2": -2.696, "RPBE": -2.318}, {"member": "bare NiSi(010), in the setting Pnma, whose b is the shortest axis", "note": "Its own record lists a doubt.", "r²SCAN+rVV10": -3.929, "rev-vdW-DF2": -3.859, "RPBE": -3.407}, {"member": "bare RuAl(110)", "note": "Its own record lists a doubt.", "rev-vdW-DF2": -3.439, "r²SCAN+rVV10": -3.493, "RPBE": -2.96}, {"member": "bare RuO₂(110)", "note": "Its own record lists a doubt.", "rev-vdW-DF2": -3.793, "r²SCAN+rVV10": -3.934, "RPBE": -3.162}, {"member": "bare Si(100), with buckled dimers (p(2×2))", "note": "Its own record lists a doubt, and the adatom is only metastable on the surface.", "r²SCAN+rVV10": -3.006, "rev-vdW-DF2": -2.834, "PBEsol": -3.614, "HSE06+D3(BJ)": -2.295}, {"member": "bare TaC(100)", "r²SCAN+rVV10": -2.161, "rev-vdW-DF2": -2.217, "RPBE": -1.693}, {"member": "bare TiC(100)", "note": "Its own record lists a doubt.", "r²SCAN+rVV10": -1.994, "rev-vdW-DF2": -2.134, "RPBE": -1.556}, {"member": "bare TiN(100)", "note": "Its own record lists a doubt.", "r²SCAN+rVV10": -1.601, "rev-vdW-DF2": -1.585, "RPBE": -1.018}, {"member": "bare TiN(111), ending in Ti", "note": "Its own record lists a doubt.", "rev-vdW-DF2": -3.139, "r²SCAN+rVV10": -3.052, "RPBE": -2.722}, {"member": "bare WC(0001), ending in W", "note": "Its own record lists a doubt.", "r²SCAN+rVV10": -3.061, "rev-vdW-DF2": -3.072, "RPBE": -2.555}, {"member": "bare ZrN(100)", "note": "Its own record lists a doubt.", "r²SCAN+rVV10": -2.1, "rev-vdW-DF2": -1.976, "RPBE": -1.462}, {"member": "bare cubic TaN(100), distorted", "note": "Its own record lists a doubt.", "rev-vdW-DF2": -2.183, "r²SCAN+rVV10": -2.19, "RPBE": -1.603}, {"member": "bare monoclinic HfO₂(-111)", "note": "Its own record lists a doubt.", "r²SCAN+rVV10": -1.853, "rev-vdW-DF2": -1.572, "PBEsol": -1.917, "HSE06+D3(BJ)": -1.564}, {"member": "bare monoclinic ZrO₂(-111)", "note": "Its own record lists a doubt.", "r²SCAN+rVV10": -1.807, "rev-vdW-DF2": -1.554, "PBEsol": -1.899, "HSE06+D3(BJ)": -1.577}, {"member": "bare tetragonal W₂N(001), of the β-Mo₂N type", "note": "Its own record lists a doubt, and the adatom is only metastable on the surface. A rearranged structure has an adsorption energy of -3.89 eV in rev-vdW-DF2.", "rev-vdW-DF2": -3.255, "r²SCAN+rVV10": -3.255, "RPBE": -2.658}, {"member": "bare wurtzite ZnO(10-10)", "note": "Its own record lists a doubt, and the adatom is only metastable on the surface. A rearranged structure has an adsorption energy of -3.23 eV in r²SCAN+rVV10.", "r²SCAN+rVV10": -2.391, "rev-vdW-DF2": -2.397, "PBEsol": -2.579, "HSE06+D3(BJ)": -1.963}, {"member": "bare α-quartz SiO₂(0001), closed by siloxane bridges", "note": "Its own record lists a doubt.", "r²SCAN+rVV10": -0.126, "rev-vdW-DF2": -0.128, "PBEsol": -0.034, "HSE06+D3(BJ)": -0.31}, {"member": "bare β-Mo₂N(001)", "note": "Its own record lists a doubt.", "rev-vdW-DF2": -2.925, "r²SCAN+rVV10": -2.849, "RPBE": -2.266}, {"member": "bare β-Si₃N₄(0001)", "note": "Its own record lists a doubt.", "r²SCAN+rVV10": -4.49, "rev-vdW-DF2": -4.255, "PBEsol": -4.788, "HSE06+D3(BJ)": -4.155}, {"member": "bare θ-TaN(0001), ending in Ta", "note": "Its own record lists a doubt.", "rev-vdW-DF2": -3.366, "r²SCAN+rVV10": -3.607, "RPBE": -3.038}], "agreement": {"margin": 0.02, "all methods": {"on_each_member's_sign": {"agree": 28, "disagree": 0}, "on_each_pair's_order": {"agree": 349, "disagree": 21, "too_close_to_tell": 8}}, "rev-vdW-DF2 against r²SCAN+rVV10": {"on_each_member's_sign": {"agree": 28, "disagree": 0}, "on_each_pair's_order": {"agree": 359, "disagree": 13, "too_close_to_tell": 6}, "mean_difference": 0.0945, "mean_absolute_difference_as_percent_of_the_mean_size": 4.6, "mean_absolute_difference_in_changes_between_members_as_percent_of_their_mean_size": 12.1}, "RPBE against r²SCAN+rVV10": {"on_each_member's_sign": {"agree": 15, "disagree": 0}, "on_each_pair's_order": {"agree": 100, "disagree": 3, "too_close_to_tell": 2}, "mean_difference": 0.557, "mean_absolute_difference_as_percent_of_the_mean_size": 18.7, "mean_absolute_difference_in_changes_between_members_as_percent_of_their_mean_size": 11.1}, "PBEsol against r²SCAN+rVV10": {"on_each_member's_sign": {"agree": 13, "disagree": 0}, "on_each_pair's_order": {"agree": 71, "disagree": 4, "too_close_to_tell": 3}, "mean_difference": -0.206, "mean_absolute_difference_as_percent_of_the_mean_size": 9.7, "mean_absolute_difference_in_changes_between_members_as_percent_of_their_mean_size": 20.1}, "HSE06+D3(BJ) against r²SCAN+rVV10": {"on_each_member's_sign": {"agree": 13, "disagree": 0}, "on_each_pair's_order": {"agree": 69, "disagree": 4, "too_close_to_tell": 5}, "mean_difference": 0.27, "mean_absolute_difference_as_percent_of_the_mean_size": 13.2, "mean_absolute_difference_in_changes_between_members_as_percent_of_their_mean_size": 19.0}}}]}